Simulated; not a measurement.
{"formula": "Ba2GaSe4", "space_group": "P2_1/c", "property": "relaxed structure and ground state", "method": {"name": "B3LYP", "program": "dft", "in_general": "The crystal is relaxed with density functional theory in a plane-wave PAW code, using B3LYP, a hybrid functional that was fitted to molecules, with a fifth of exact exchange, with spin. DFT starts from a learned potential's guess (PET-MAD or PET-OMat) where that lies near the starting structure, and from the starting structure too where the guess goes far. A few collinear magnetic orders are tried wherever a moment survives, and the relaxation keeps the starting symmetry unless such an order lowers it. All this is at 0 K, for perfectly ordered crystals, without zero-point energy, spin–orbit coupling, a Hubbard U or long-range dispersion forces. Here r²SCAN relaxes each crystal first and searches its magnetic orders. B3LYP then relaxes it again on a coarser k-mesh, and its energy is corrected to the usual mesh by the change that r²SCAN shows between the two. In HSE06, where we tested it, that leaves an error of about 2 meV per atom in an insulator, and up to 20 in a metal. Where both functionals give a crystal no moments and a gap of over 0.15 eV, and r²SCAN shows that the coarser mesh displaces its structure, that is corrected in the same way."}, "structure": {"cell": {"a": 13.514, "b": 6.583, "c": 21.554, "beta": 104.72}, "sites": [["Ba", "4e", 0.0326, 0.2321, 0.1862], ["Ba", "4e", 0.1186, 0.2379, 0.4611], ["Ba", "4e", 0.3566, 0.7444, 0.451], ["Ba", "4e", 0.3931, 0.2327, 0.2826], ["Ga", "4e", 0.199, 0.6863, 0.5971], ["Ga", "4e", 0.3845, 0.1781, 0.5985], ["Se", "4e", 0.0831, 0.7265, 0.1594], ["Se", "4e", 0.1146, 0.7352, 0.4822], ["Se", "4e", 0.185, 0.0521, 0.3252], ["Se", "4e", 0.1867, 0.0815, 0.8235], ["Se", "4e", 0.2296, 0.1825, 0.1238], ["Se", "4e", 0.3744, 0.6913, 0.1127], ["Se", "4e", 0.3831, 0.2473, 0.489], ["Se", "4e", 0.4598, 0.7364, 0.3222]], "relaxed_in": "B3LYP", "starting_structure": "a calculated one from the Materials Project", "before_relaxation": {"space_group": "P2_1/c", "cell": {"a": 13.436, "b": 6.541, "c": 21.035, "beta": 104.29}, "sites": [["Ba", "4e", 0.0275, 0.2315, 0.1876], ["Ba", "4e", 0.1184, 0.2372, 0.462], ["Ba", "4e", 0.3542, 0.7432, 0.4515], ["Ba", "4e", 0.3932, 0.235, 0.2838], ["Ga", "4e", 0.1965, 0.6831, 0.5998], ["Ga", "4e", 0.3849, 0.1769, 0.5982], ["Se", "4e", 0.0793, 0.7272, 0.1644], ["Se", "4e", 0.1108, 0.735, 0.4827], ["Se", "4e", 0.1867, 0.0503, 0.3258], ["Se", "4e", 0.1879, 0.0802, 0.8251], ["Se", "4e", 0.2286, 0.1868, 0.1258], ["Se", "4e", 0.3726, 0.693, 0.1157], ["Se", "4e", 0.3837, 0.2453, 0.4857], ["Se", "4e", 0.4579, 0.7362, 0.3218]]}}, "values": {"volume_Å3_per_atom": 33.12, "density_g_per_cm3": 4.73, "formation_energy_eV_per_atom": -1.669, "band_gap_eV": 2.41, "least_direct_gap_eV": 2.41, "magnetic_order": "none"}, "notes_on_the_results": {"notes": ["Relaxed Ba₂GaSe₄: space group P2_1/c, 56 atoms in the primitive cell, 33.12 Å³ per atom, 4.73 g/cm³", "Neighbours: Ba1 has 9 Se at 3.29 to 4.02 Å. Ba2 has 8 Se at 3.25 to 3.66 Å. Ba3 has 8 Se at 3.37 to 3.77 Å [BaSe₈ triangular dodecahedron]. Ba4 has 7 Se at 3.36 to 3.59 Å. Ga1 and Ga2 have 4 Se at 2.38 to 2.50 Å [GaSe₄ tetrahedron, angles 101 to 127°]. Se1 has 1 Ga at 2.38 Å and 4 Ba (3 at 3.25 to 3.48 and 1 at 4.02 Å). Se2 has 1 Ga at 2.47 Å and 5 Ba at 3.31 to 3.67 Å. Se3 and Se4 have 1 Se at 2.41 Å and 5 Ba at 3.36 to 3.77 Å. Se5 has 2 Ga at 2.47 and 2.50 Å (114° apart) and 3 Ba (1 at 3.29, 1 at 3.49 and 1 at 3.59 Å). Se6 has 2 Ga at 2.44 and 2.46 Å (113° apart) and 2 Ba at 3.38 and 3.46 Å. Se7 and Se8 have 1 Ga at 2.40 to 2.42 Å and 4 Ba at 3.37 to 3.48 Å. The shortest Ba–Ga distance is 3.94 Å.", "Formation energy: −1.669 eV per atom, from bcc Ba (space group Im-3m), α-Ga (space group Cmce) and trigonal Se (space group P3_121).", "Magnetism: no moments.", "r²SCAN had relaxed the crystal to 31.15 Å³ per atom.", "Band gap (B3LYP): 2.41 eV, direct, at the zone-boundary point k = (0, 0.5, 0). On this structure r²SCAN's gap is 1.41 eV, and direct. Here k is in the reciprocal axes of the conventional cell."]}, "run_times": {"this_calculation": ["The learned potential PET-MAD, first guess at the structure, which DFT may not use (56 atoms): 14 s on 4 vCPUs (AMD EPYC).", "r²SCAN single point, 3 runs (56 atoms): from 46 s (24 k-points) to 87 s (32 k-points) on 16 vCPUs (Intel Xeon), summing to 3.1 min.", "r²SCAN single point (56 atoms, 3 k-points): 27 s on 4 vCPUs (Intel Xeon).", "r²SCAN relaxation (56 atoms, 8 k-points, 5 steps): 40 s on 16 vCPUs (AMD EPYC).", "B3LYP relaxation (56 atoms, 3 k-points, 6 steps): 3.9 min on 32 vCPUs (Intel Xeon).", "r²SCAN single point with band energies, 2 runs (56 atoms, 6 k-points): 1.8 min (bands at 38 k-points) and 2.6 min (bands at 42 k-points) on 16 vCPUs (Intel Xeon).", "B3LYP single point with band energies (56 atoms, 4 k-points, bands at 1 k-point): 1.8 min on 32 vCPUs (AMD EPYC).", "Together these used 5.3 vCPU-hours."]}}